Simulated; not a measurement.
{"formula": "AgCuHgSiSe4", "space_group": "I-4", "property": "Seebeck coefficient against doping and temperature", "of": {"carriers": "holes"}, "method": {"name": "Boltzmann equation at a constant relaxation time, on r²SCAN's bands with spin–orbit coupling", "program": "The DFT code and BoltzTraP2 26.3.1", "known_error": "In our tests on six undoped semimetals at 300 K, it had the wrong sign in four, and missed the measured coefficients by 9 to 177 μV/K. In later tests with the DFT code on ScAs and WSi₂, whose bands overlap by over 1 eV, it had the right signs, and missed their small coefficients by up to 7 μV/K. In our tests on 18 doped crystals with gaps under 1 eV in r²SCAN, it missed 76 measured coefficients by 24 μV/K in the median, and nine in ten by under 100."}, "notes": ["BoltzTraP2 interpolated the bands from 247 k-points that symmetry leaves distinct, and misses further points near the edges by about 1 meV.", "The undoped values hang on the gap, and the coefficient above all on the assumption that electrons and holes have the same relaxation time.", "Each mass is that of one parabolic band with as many holes and the same conductivity or Seebeck coefficient. Those are of the holes alone, and count the undoped crystal's own among them.", "The values without an axis are for grains of all orientations side by side.", "While one sign of carrier conducts, the coefficient depends on how the relaxation time changes with energy, and not on its length. The second set of values has scattering in proportion to the density of states, which in doped crystals missed measurements by more, nearly always falling short, and sometimes had the wrong sign.", "Doping only moves the Fermi level in the static crystal's bands, which is crude at 10²¹ per cm³. Phonon drag and polarons are left out, and whether the crystal can be so doped or so heated isn't calculated.", "The remaining notes are on the crystal's structure and ground state.", "r²SCAN puts Cu's and Ag's filled d levels too high, so such a compound's gap is typically 0.6 to 1.1 eV too narrow, and can close."], "caution": "Some of these results are doubtful; see the notes after them.", "values": {"net_doping_per_cm3": [1e+18, 1e+19, 1e+20, 1e+21], "seebeck_coefficient_microvolt_per_K": {"300 K": [242, 356, 198, 97], "600 K": [-95, 132, 312, 158], "900 K": [-97, -50, 273, 193]}, "seebeck_coefficient_with_scattering_by_density_of_states_microvolt_per_K": {"300 K": [-308, -22, 81, 25], "600 K": [-99, -160, -180, 42], "900 K": [-61, -77, -162, -66]}, "seebeck_coefficient_by_axis_microvolt_per_K": {"a": {"300 K": [224, 353, 199, 104], "600 K": [-100, 123, 317, 164], "900 K": [-108, -62, 271, 196]}, "c": {"300 K": [282, 362, 198, 83], "600 K": [-82, 154, 302, 145], "900 K": [-67, -20, 277, 186]}}, "conductivity_over_relaxation_time_1e18_per_ohm_m_s": {"300 K": [0.044, 0.29, 2.7, 25], "600 K": [0.7, 0.53, 2.5, 22], "900 K": [2.1, 1.8, 2.5, 19]}, "conductivity_over_relaxation_time_by_axis_1e18_per_ohm_m_s": {"a": {"300 K": [0.046, 0.29, 2.7, 26], "600 K": [0.76, 0.56, 2.5, 23], "900 K": [2.4, 2.0, 2.6, 20]}, "c": {"300 K": [0.041, 0.28, 2.8, 24], "600 K": [0.59, 0.47, 2.3, 20], "900 K": [1.7, 1.5, 2.2, 16]}}, "undoped_seebeck_coefficient_microvolt_per_K": {"300 K": -204, "600 K": -110, "900 K": -101}, "undoped_seebeck_coefficient_with_scattering_by_density_of_states_microvolt_per_K": {"300 K": -194, "600 K": -90, "900 K": -59}, "undoped_seebeck_coefficient_by_axis_microvolt_per_K": {"a": {"300 K": -209, "600 K": -114, "900 K": -112}, "c": {"300 K": -193, "600 K": -99, "900 K": -71}}, "undoped_conductivity_over_relaxation_time_1e18_per_ohm_m_s": {"300 K": 0.076, "600 K": 0.77, "900 K": 2.2}, "undoped_conductivity_over_relaxation_time_by_axis_1e18_per_ohm_m_s": {"a": {"300 K": 0.083, "600 K": 0.83, "900 K": 2.4}, "c": {"300 K": 0.063, "600 K": 0.64, "900 K": 1.7}}, "undoped_carriers_of_each_sign_per_cm3": {"300 K": 1.8e+17, "600 K": 2.8e+18, "900 K": 1.2e+19}, "fermi_level_below_the_valence_band_top_eV": {"300 K": [-0.08, -0.02, 0.06, 0.18], "600 K": [-0.19, -0.13, -0.01, 0.14], "900 K": [-0.27, -0.24, -0.1, 0.1]}, "conductivity_mass_in_electron_masses": {"300 K": [0.97, 0.98, 1.0, 1.1], "600 K": [1.1, 1.1, 1.2, 1.3], "900 K": [1.4, 1.4, 1.4, 1.5]}, "seebeck_mass_in_electron_masses": {"300 K": [1.6, 1.7, 2.0, 3.5], "600 K": [2.7, 2.7, 2.8, 3.3], "900 K": [3.0, 3.0, 3.0, 3.1]}, "highest_power_factor_over_relaxation_time_1e10_W_per_m_K2_s": {"300 K": 24, "600 K": 55, "900 K": 71}, "doping_at_that_power_factor_per_cm3": {"300 K": 1e+21, "600 K": 1e+21, "900 K": 1e+21}, "seebeck_coefficient_at_that_power_factor_microvolt_per_K": {"300 K": 97, "600 K": 158, "900 K": 193}, "with_a_coefficient_of_at_least_100_microvolt_per_K": {"highest_power_factor_over_relaxation_time_1e10_W_per_m_K2_s": {"300 K": 24}, "doping_at_that_power_factor_per_cm3": {"300 K": 9e+20}, "seebeck_coefficient_at_that_power_factor_microvolt_per_K": {"300 K": 100}}, "gap_of_these_bands_eV": 0.14}, "structure": {"cell": {"a": 5.864, "c": 11.209}, "sites": [["Ag", "2a", 0, 0, 0], ["Cu", "2b", 0, 0, 0.5], ["Hg", "2c", 0, 0.5, 0.25], ["Si", "2d", 0, 0.5, 0.75], ["Se", "8g", 0.2034, 0.2641, 0.6251]], "relaxed_in": "r²SCAN", "starting_structure": "a calculated one from the Open Quantum Materials Database"}, "ground_state": {"method": "r²SCAN", "program": "dft", "energy_above_hull_meV_per_atom": 8, "magnetic_order": "none"}, "notes_on_the_results": {"notes": ["The undoped crystal's own electrons and holes change the coefficient by 10 μV/K or more up to 10¹⁸ per cm³ at 300 K, up to 10¹⁹ at 600 K and up to 10²⁰ at 900 K, and the second set's often at heavier doping and lower temperature too. Those values, of which some even have their sign reversed, hang on the gap, and on giving electrons and holes the same relaxation time. r²SCAN usually makes a gap too narrow. HSE06 gives these bands a gap of 0.80 eV.", "The bands have a gap of 0.14 eV, against a gap of 0.17 eV without spin–orbit coupling. A narrow gap or an overlap can change much with the method, and these results with it.", "Within 0.3 eV of their top, the valence bands have maxima at Γ (one valley), at Γ (one valley, 0.04 eV lower), at the zone-boundary point k = (0.5, 0.5, 0.5) (one valley, with one spin, 0.16 eV lower), at the zone-boundary point k = (0.5, 0.5, 0) (2 valleys, with one spin, 0.16 eV lower) and further off at other points. Here k is in the reciprocal axes of the conventional cell. Valleys with a barrier of under 15 meV between them count as one. Where the coupling parts the spins, a valley that is named for a point may lie beside it.", "The highest power factor is sought among the dopings of 10¹⁷ to 10²¹ per cm³ that give the coefficient the carriers' own sign, and leave the Fermi level within 0.5 eV of the gap. At 300, 600 and 900 K it is still rising at one of those limits. At 300 K its coefficient is under 100 μV/K in size, so the carriers' own conduction of heat would leave a poor thermoelectric."]}, "run_times": {"this_property": ["r²SCAN+SOC single point with band energies, 4 runs (8 atoms, 5×5×5 k-mesh): from 17 s (bands at 15 k-points) to 55 s (bands at 143 k-points) on 16 vCPUs (AMD EPYC), summing to 2.2 min.", "BoltzTraP2, band interpolation and Boltzmann transport (8 atoms, 10 bands, 247 irreducible k-points): 11 s on 4 vCPUs (AMD EPYC).", "BoltzTraP2, band interpolation and search for valleys (8 atoms, 10 bands, 247 irreducible k-points): 10 s on 4 vCPUs (AMD EPYC).", "Together these used 36 vCPU-minutes."]}}